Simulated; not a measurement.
{"formula": "NaCu2NbS4", "space_group": "Ama2", "property": "orbital make-up of the electronic states", "method": {"name": "r²SCAN, with Löwdin's projections of the states", "program": "our DFT code", "known_error": "In our tests on 61 crystals, our DFT code and VASP agreed within 0.05 eV on a centre and 1 point on a share nine times in ten, but another choice of orbitals often changes a share by 10 to 60% of itself, and typically moves a centre by 0.1 eV, or by 0.3 for an early metal's d and 0.7 for a metal's p."}, "notes": ["Our DFT code projects the states on free atoms' orbitals, made orthogonal by Löwdin's method, and our own script averages over energy, so counts and shares are approximate.", "A shell's centre is the mean energy of the middle 80% of its filled states, over all its element's atoms, and its marks are the means around their 10% and 90% points. Its count includes its share of the bonds, so a formally empty shell has one too.", "Energies are from the valence-band top, and states are counted down to −12 eV, or −17 for Nb 4d and S 3p. A shell may have gaps between its marks, so its centre is a mean and needn't be a level. Weight in a distant band can pull a mark far out, and the centre too.", "The shares of the highest filled and the lowest empty state are means over any states that are degenerate with them. Those within 0.3 eV can differ, since a flatter band nearby can outweigh that state.", "The rest of the states lies in shells that aren't named, such as most elements' outer s, or in no orbital, as between the atoms. Most metals' empty p shells aren't projected on, so their neighbours' counts and shares take in part of that weight.", "The remaining notes are on the crystal's structure and ground state.", "r²SCAN puts Cu's and Ag's filled d levels too high, so such a compound's gap is typically 0.6 to 1.1 eV too narrow, and can close."], "caution": "The crystal's structure or ground state is in some doubt; see the notes after the results.", "values": {"filled_shells": {"Cu 3d": {"electrons_per_atom": 9.6, "centre_eV": -2.12, "lower_mark_eV": -3.9, "upper_mark_eV": -0.7}, "Nb 4d": {"electrons_per_atom": 4.1, "centre_eV": null, "lower_mark_eV": null, "upper_mark_eV": -1.3}, "S 3p": {"electrons_per_atom": 4.7, "centre_eV": -3.05, "lower_mark_eV": -4.8, "upper_mark_eV": -0.7}}, "shares_within_0.3_eV_of_the_valence_band_top_percent": {"S 3p": 54, "Cu 3d": 42, "Nb 4d": 2, "the rest": 3}, "shares_within_0.3_eV_of_the_conduction_band_bottom_percent": {"Nb 4d": 52, "S 3p": 27, "Cu 3d": 8, "the rest": 13}, "shares_of_the_highest_filled_state_percent": {"S 3p": 55, "Cu 3d": 40, "Nb 4d": 4, "the rest": 1}, "shares_of_the_lowest_empty_state_percent": {"Nb 4d": 48, "S 3p": 25, "Cu 3d": 8, "the rest": 18}}, "structure": {"cell": {"a": 7.528, "b": 18.346, "c": 5.541}, "sites": [["Na", "4b", 0.25, 0.1707, 0], ["Cu", "4a", 0, 0, 0.0819], ["Cu", "4b", 0.25, 0.3971, 0.0678], ["Nb", "4b", 0.25, 0.3895, 0.5658], ["S", "4b", 0.25, 0.2934, 0.3071], ["S", "4b", 0.25, 0.4958, 0.3329], ["S", "8c", 0.0046, 0.3961, 0.8148]], "relaxed_in": "r²SCAN", "starting_structure": "a measured one from the Crystallography Open Database"}, "ground_state": {"method": "r²SCAN", "program": "our DFT code", "energy_above_hull_meV_per_atom": 24, "magnetic_order": "none"}, "notes_on_the_results": {"notes": ["Part of Nb 4d lies far down, among the s bands, which pull its lower mark down to −8.9 eV, and can pull its centre too, which comes out at −3.40 eV, so neither is given as a value.", "The remaining notes are on the crystal's structure and ground state.", "The crystal's relaxation moved far from the starting structure."]}, "run_times": {"this_property": ["Our DFT code, r²SCAN single point with density of states (16 atoms, 100 k-points, 968-point k-mesh for the density of states): 79 s on 16 vCPUs (AMD EPYC)."]}}